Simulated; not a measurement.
{"formula": "CsEu2I5", "space_group": "P2_1/c", "property": "Bader charges", "method": {"name": "r²SCAN+rVV10, with Bader's analysis of the density", "program": "our DFT code", "known_error": "In our tests on over 100 crystals, our DFT code's and VASP's mean charges of an element differed by 0.01 e in the median, and by about 0.3 e at most, in perchlorates, where our DFT code's match a calculation with all the electrons."}, "notes": ["A Bader charge is not an oxidation state: in a salt it's usually smaller, and in an alloy it also counts how the atoms share the space.", "Our own script averages the atoms' charges, and gives any maximum of the density on a bond between two like atoms of a non-metal or metalloid to those atoms.", "The values leave out spin–orbit coupling.", "The remaining notes are on the crystal's structure and ground state.", "r²SCAN can make the volume of a compound of divalent Eu 5% too small.", "r²SCAN puts europium's filled 4f states too high, so the real gap may be much wider than r²SCAN's.", "With spin–orbit coupling a gap in r²SCAN+rVV10 is usually too narrow, so it needn't be nearer the real one than the gap without.", "r²SCAN+rVV10 can choose the wrong magnetic order, or give one to a crystal that really has none."], "caution": "The crystal's structure or ground state is in some doubt; see the notes after the results.", "structure": {"cell": {"a": 10.152, "b": 9.023, "c": 14.123, "beta": 90.41}, "sites": [["Cs", "4e", 0.0071, 0.0612, 0.3326], ["Eu", "4e", 0.2547, 0.5761, 0.4926], ["Eu", "4e", 0.4983, 0.5328, 0.1802], ["I", "4e", 0.0398, 0.1789, 0.0728], ["I", "4e", 0.2779, 0.6842, 0.7178], ["I", "4e", 0.2863, 0.1568, 0.8142], ["I", "4e", 0.291, 0.5439, 0.9975], ["I", "4e", 0.4562, 0.1642, 0.0958]], "relaxed_in": "r²SCAN+rVV10", "starting_structure": "a calculated one from the Materials Project"}, "values": {"mean_charges_e": {"Cs": 0.81, "Eu": 1.49, "I": -0.76}, "mean_basin_volumes_Å3": {"Cs": 38.1, "Eu": 22.5, "I": 48.0}}, "ground_state": {"method": "r²SCAN+rVV10", "program": "our DFT code", "energy_above_hull_meV_per_atom": 0, "magnetic_order": "ferromagnetic", "kind_of_order_is_decided_in_this_method": false}, "notes_on_the_results": {"notes": ["The remaining notes are on the crystal's structure and ground state.", "The magnetic order is undecided, since the lowest states are too close to rank with confidence.", "The gap depends on the order: in r²SCAN+rVV10 and on the same k-points, another state, with opposed spins and no net moment, has a gap that is 0.06 eV wider.", "The ground state's band edges weren't searched for again with spin–orbit coupling, so its gap with that may be too wide."]}, "run_times": {"this_property": ["Our DFT code, r²SCAN+rVV10 single point with Bader charges (32 atoms, 36 k-points, spin-polarised): 5.1 min on 16 vCPUs (AMD EPYC)."]}}